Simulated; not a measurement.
{"formula": "K3Cu2Cl6", "space_group": "Immm", "property": "relaxed structure and formation energy", "method": {"name": "r²SCAN+U+rVV10 (U = 3 eV on Cu)", "program": "dft", "known_error": "On oxides, oxysalts and halides of mono- and divalent Cu in our tests, each left out of the fit of its elements' energies, it missed measured formation enthalpies by 0.02 eV per atom on average. Its competing phases and elements may have used any of our builds. Put on one zero, their energies agreed within 0.13 meV per atom in nine of ten, but about one magnetic run in fifty ended in another state."}, "notes": ["The hull is built from a list of measured and predicted phases of these elements, in the same method. Most of those were relaxed by a learned potential and then loosely by DFT, which in a few left the potential's cell as it was.", "The energies of the metals with a U, and of O₂, F₂ and Cl₂, each have a shift that is fitted to measured formation enthalpies.", "The states at the Fermi level are averaged over about 0.1 eV.", "A label such as K1 counts that element's sites, in the structure's order.", "The formation energy is relative to bcc K, Cu's fitted energy and Cl₂'s fitted energy.", "r²SCAN+U+rVV10 can choose the wrong magnetic order, or give one to a crystal that really has none."], "caution": "Some of these results are doubtful; see the notes after them.", "values": {"formation_energy_eV_per_atom": -1.561, "energy_above_hull_meV_per_atom": 17, "band_gap_eV": 0.0, "states_at_fermi_level_per_eV_per_atom": 0.09, "unenhanced_sommerfeld_coefficient_mJ_per_K2_per_mol_of_atoms": 0.22, "density_g_per_cm3": 2.79, "volume_Å3_per_atom": 24.7, "magnetic_order": "antiferromagnetic", "kind_of_order_is_decided_in_this_method": true, "net_moment_μB_per_formula_unit": 0.0, "dimensions_of_bonding": 3, "is_polar": false, "nearest_neighbours_Å": {"Cu–Cl": 2.37, "K–Cl": 3.09}, "neighbours": {"K1": "8 Cl (4 at 3.10 and 4 at 3.14 Å) [distorted KCl₈ cube]", "K2": "9 Cl at 3.09 to 3.40 Å", "Cu": "5 Cl (2 at 2.37, 1 at 2.38 and 2 at 2.39 Å) [CuCl₅ square pyramid]", "Cl1": "1 Cu at 2.38 Å and 5 K (1 at 3.09 and 4 at 3.33 Å)", "Cl2": "2 Cu at 2.39 Å (160° apart) and 4 K (2 at 3.14 and 2 at 3.30 Å)", "Cl3": "2 Cu at 2.37 Å (155° apart) and 4 K (2 at 3.10 and 2 at 3.40 Å)"}, "shortest_distances_of_other_pairs_Å": {"K–Cu": 3.83}, "lowest_mixture_of_other_formulas": [{"formula": "K2CuCl3", "space_group": "Pnma", "share_of_atoms": 0.545, "formation_energy_eV_per_atom": -1.749, "structure_is_from": "the Materials Project"}, {"formula": "KCuCl3", "space_group": "P2_1/c", "share_of_atoms": 0.455, "formation_energy_eV_per_atom": -1.373, "structure_is_from": "the Materials Project"}], "energy_above_that_mixture_meV_per_atom": 17}, "structure": {"cell": {"a": 4.623, "b": 4.705, "c": 24.986}, "sites": [["K", "2a", 0, 0, 0], ["K", "4i", 0, 0, 0.1794], ["Cu", "4i", 0, 0, 0.3982], ["Cl", "4i", 0, 0, 0.3029], ["Cl", "4j", 0.5, 0, 0.0853], ["Cl", "4j", 0.5, 0, 0.4189]], "relaxed_in": "r²SCAN+U+rVV10 (U = 3 eV on Cu)", "before_relaxation": {"source": "a calculated one from the Alexandria database", "space_group": "C2/m", "cell": {"a": 25.728, "b": 4.275, "c": 5.997, "beta": 102.99}, "sites": [["K", "2a", 0, 0, 0], ["K", "4i", 0.1766, 0, 0.0929], ["Cu", "4i", 0.3883, 0, 0.458], ["Cl", "4i", 0.0797, 0, 0.6137], ["Cl", "4i", 0.3012, 0, 0.259], ["Cl", "4i", 0.4105, 0, 0.8515]]}}, "notes_on_the_results": {"notes": ["DFT reaches this structure both by itself and after a learned potential has taken the relaxation's first steps. No distortion of lower symmetry was looked for, except any that an order of spins or orbitals brings, so the crystal may be unstable against one.", "The crystal's relaxation began in space group C2/m with 11 atoms in the primitive cell, and ended within 0.03 Å of the higher symmetry of space group Immm.", "Through its 5 Cl, Cu shares corners with 4 Cu (Cu–Cl–Cu 155 to 160°). That count leaves out K.", "No other structure of this formula was found to lie lower.", "Occupations of the d shells' natural orbitals, out of 1 for each spin, with U = 3 eV on Cu: Cu, majority 1.00 × 2, 0.99 × 2, 0.97 and minority 1.00 × 2, 0.99 × 2, 0.75.", "The electrons with a U may settle in several states, and this is the lowest that a search found in this cell.", "Its electrons could fill whole bands, but these overlap the next by at least 1.49 eV.", "The crystal comes out as a metal with its U, which suits insulators: a U favours moments, and an order of charges or orbitals that would open a gap can be missed."]}, "run_times": {"relaxation_and_ground_state": ["The learned potential PET-MAD, first guess at the structure, which DFT may not use (11 atoms): 14 s on 4 vCPUs (AMD EPYC).", "r²SCAN+U+rVV10 single point, 7 runs: from 13 s (11 atoms, 35 k-points, spin-polarised) to 25 s (22 atoms, 10 k-points, spin-polarised, light settings) on 4 vCPUs (Intel Xeon), summing to 2.2 min.", "r²SCAN+U+rVV10 single point, 19 runs (spin-polarised): from 8 s (11 atoms, 100 k-points, light settings) to 45 s (22 atoms, 64 k-points, light settings) on 16 vCPUs, summing to 7.0 min.", "r²SCAN+U+rVV10 search for the lowest filling of the orbitals, 3 runs (spin-polarised, light settings): from 36 s to 1.9 min (both of those: 11 atoms, 15 k-points) on 4 vCPUs (Intel Xeon), summing to 3.6 min.", "r²SCAN+U+rVV10 relaxation, 10 runs: from 8 s (11 atoms, 60 k-points, spin-polarised, 2 steps) to 85 s (11 atoms, 324 k-points, spin-polarised, 4 steps) on 16 vCPUs (Intel Xeon), summing to 5.8 min.", "r²SCAN+U+rVV10 single point with band energies (22 atoms, 192 k-points, bands at 136 k-points, spin-polarised): 2.1 min on 16 vCPUs (Intel Xeon).", "Together these used 4.4 vCPU-hours."]}}